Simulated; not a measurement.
{"formula": "CaCO3", "space_group": "R-3c", "property": "the elastic constants, and the bulk, shear and Young's moduli", "method": {"name": "small strains, starting from the crystal as relaxed in MS2", "program": "VASP 6.6.1", "run_in": "MS2", "as_run": ["VASP strained the relaxed crystal, in MS2."], "by_quantity": ["bulk modulus: MS2, Hill's mean"], "in_general": "The cell is strained slightly along each independent direction, its atoms are relaxed, and the elastic constants are read from the stresses, in the ground state's own method and magnetic order. The moduli are Hill's means for a dense polycrystal at 0 K. They say how a perfect crystal gives at first, and nothing of when it yields or breaks. Our DFT code, VASP or ABINIT gives the forces and stresses, and our own scripts fit the constants to them. Outside our DFT code they also relax the atoms, and they correct VASP's stress for its cutoff."}, "notes": ["VASP strained the relaxed crystal, in MS2."], "values": {"bulk_modulus_in_GPa": 80, "shear_modulus_in_GPa": 33, "Young's_modulus_in_GPa": 88}, "structure": {"cell": {"a": 5.004, "c": 17.061}, "sites": [["Ca", "6b", 0, 0, 0], ["C", "6a", 0, 0, 0.25], ["O", "18e", 0.2572, 0, 0.25]], "relaxed_in": "MS2", "starting_structure": "a measured one from the Crystallography Open Database"}, "notes_on_the_results": {"notes": ["Elastic constants in GPa (atoms relaxed under strains of about 1%, x along a and y in the plane of a and b): C₁₁ = 156, C₁₂ = 61.1, C₁₃ = 58.1, C₃₃ = 86.3, C₄₄ = 34.7, C₁₄ = 20.5.", "A polycrystal, by Hill's mean: bulk modulus 80.0 GPa, shear modulus 33.4 GPa, Young's modulus 87.9 GPa, Poisson's ratio 0.32."]}, "run_times": {"this_calculation": ["The learned potential PET-OMat, finite-difference Hessian to precondition DFT's relaxation, 5 runs (10 atoms): 7 to 11 s each on 4 vCPUs (Intel Xeon), summing to 48 s.", "VASP, MS2 relaxation in a fixed cell for the elastic constants, 5 runs (10 atoms, 196 k-points): from 1.8 min (1 step) to 4.0 min (3 steps) on 16 vCPUs, summing to 16 min.", "Together these used 4.3 vCPU-hours."]}}